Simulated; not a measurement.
{"formula": "RbCaFe2I8", "space_group": "P1", "property": "Bader charges", "method": {"name": "r²SCAN+U+rVV10 (U = 2.5 eV on Fe), with Bader's analysis of the density", "program": "our DFT code", "known_error": "In our tests on over 100 crystals, our DFT code's and VASP's mean charges of an element differed by 0.01 e in the median, and by about 0.3 e at most, in perchlorates, where our DFT code's match a calculation with all the electrons."}, "notes": ["Sites are numbered by element in the order of the structure's list, and are given only where an element's atoms differ by 0.05 e or more.", "A Bader charge is not an oxidation state: in a salt it's usually smaller, and in an alloy it also counts how the atoms share the space.", "Our own script averages the atoms' charges, and gives any maximum of the density on a bond between two like atoms of a non-metal or metalloid to those atoms.", "The values leave out spin–orbit coupling.", "The remaining notes are on the crystal's structure and ground state.", "In our tests on five chlorides and bromides, the gap in r²SCAN with a U was up to 1.5 eV too narrow.", "With spin–orbit coupling a gap in r²SCAN+U+rVV10 is usually too narrow, so it needn't be nearer the real one than the gap without.", "r²SCAN+U+rVV10 can choose the wrong magnetic order, or give one to a crystal that really has none.", "With a U, an order of the d orbitals can distort a crystal far more than it really does."], "caution": "The crystal's structure or ground state is in some doubt; see the notes after the results.", "structure": {"cell": {"a": 7.32, "b": 7.355, "c": 10.516, "alpha": 90.29, "beta": 90.39, "gamma": 119.6}, "sites": [["Rb", "1a", 0, 0, 0], ["Ca", "1a", 0.9852, 0.9823, 0.5415], ["Fe", "1a", 0.3146, 0.6458, 0.279], ["Fe", "1a", 0.6565, 0.3197, 0.7866], ["I", "1a", 0.007, 0.3343, 0.706], ["I", "1a", 0.3134, 0.6429, 0.0393], ["I", "1a", 0.3194, 0.968, 0.7068], ["I", "1a", 0.3236, 0.3161, 0.3535], ["I", "1a", 0.6441, 0.3012, 0.0339], ["I", "1a", 0.6436, 0.9847, 0.3547], ["I", "1a", 0.6454, 0.6583, 0.711], ["I", "1a", 0.9749, 0.6391, 0.3515]], "relaxed_in": "r²SCAN+U+rVV10 (U = 2.5 eV on Fe)", "starting_structure": "a calculated one from the Alexandria database"}, "values": {"mean_charges_e": {"Rb": 0.88, "Ca": 1.52, "Fe": 1.09, "I": -0.57}, "charges_of_unlike_sites_e": {"Fe1": 1.15, "Fe2": 1.02, "I1": -0.65, "I2": -0.42, "I3": -0.65, "I4": -0.53, "I5": -0.62, "I6": -0.52, "I7": -0.65, "I8": -0.53}, "mean_basin_volumes_Å3": {"Rb": 34.9, "Ca": 14.6, "Fe": 15.1, "I": 51.4}}, "ground_state": {"method": "r²SCAN+U+rVV10", "program": "our DFT code", "energy_above_hull_meV_per_atom": 79, "magnetic_order": "antiferromagnetic"}, "notes_on_the_results": {"notes": ["The remaining notes are on the crystal's structure and ground state.", "The crystal's relaxation began in space group P-3 with 12 atoms in the primitive cell, and didn't keep that symmetry.", "The ground state's band edges weren't searched for again with spin–orbit coupling, so its gap with that may be too wide."]}, "run_times": {"this_property": ["Our DFT code, r²SCAN+U+rVV10 single point with Bader charges (24 atoms, 40 k-points, spin-polarised): 4.0 min on 16 vCPUs (Intel Xeon)."]}}